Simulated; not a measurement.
{"formula": "Mn2Pd5Au5", "space_group": "C2/m", "property": "electric field gradients and quadrupole couplings", "method": {"name": "r²SCAN", "program": "our DFT code", "known_error": "These runs use our DFT code's usual PAW data, as the ground state did."}, "notes": ["The gradients are for atoms at rest. Vzz is the tensor's principal value of largest size. A coupling is the size of eQVzz/h, for the isotope's tabulated quadrupole moment Q (Stone, IAEA, INDC(NDS)-0833, 2021). A site's number counts its element's sites in the structure's order.", "Spin–orbit coupling is left out, which can move the gradients at and beside Au. In our tests it moved some heavy elements' by next to nothing, and Bi's in Bi₂Se₃ by over half.", "The gradients are those of the magnetic state, whose order, uneven filling of the orbitals or slight distortion can give a site a gradient or an asymmetry that the structure's symmetry forbids. Where it makes a site's atoms differ, the largest is given. An NQR line leaves out the hyperfine field of that order, which would split it.", "The remaining notes are on the crystal's structure and ground state.", "r²SCAN can give a metal moments that are too large, or that the real one lacks, and can choose the wrong order."], "caution": "Some of these results are doubtful; see the notes after them.", "values": {"sites": {"Mn": {"Vzz_1e21_V_per_m2": -0.52, "asymmetry": 0.49, "isotope": "55Mn", "quadrupole_coupling_size_MHz": 4.11, "highest_NQR_line_MHz": 1.18}, "Pd1": {"Vzz_1e21_V_per_m2": 4.4, "asymmetry": 0.02, "isotope": "105Pd", "quadrupole_coupling_size_MHz": 70.2, "highest_NQR_line_MHz": 21.1}, "Pd2": {"Vzz_1e21_V_per_m2": -2.34, "asymmetry": 0.1, "isotope": "105Pd", "quadrupole_coupling_size_MHz": 37.4, "highest_NQR_line_MHz": 11.2}, "Pd3": {"Vzz_1e21_V_per_m2": -2.99, "asymmetry": 0.1, "isotope": "105Pd", "quadrupole_coupling_size_MHz": 47.7, "highest_NQR_line_MHz": 14.3}, "Au1": {"Vzz_1e21_V_per_m2": -12.2, "asymmetry": 0.24, "Vzz_axis": "at 37° to its shortest bond (to Pd)", "isotope": "197Au", "quadrupole_coupling_size_MHz": 161, "highest_NQR_line_MHz": 81.3}, "Au2": {"Vzz_1e21_V_per_m2": 5.36, "asymmetry": 0.7, "Vzz_axis": "at 65° to its shortest bond (to Pd)", "isotope": "197Au", "quadrupole_coupling_size_MHz": 70.9, "highest_NQR_line_MHz": 38.3}, "Au3": {"Vzz_1e21_V_per_m2": -6.24, "asymmetry": 0.69, "Vzz_axis": "at 38° to its shortest bond (to Au)", "isotope": "197Au", "quadrupole_coupling_size_MHz": 82.6, "highest_NQR_line_MHz": 44.4}}}, "structure": {"cell": {"a": 11.926, "b": 3.999, "c": 8.941, "beta": 116.19}, "sites": [["Mn", "4i", 0.084, 0, 0.7462], ["Pd", "2a", 0, 0, 0], ["Pd", "4i", 0.1646, 0, 0.4984], ["Pd", "4i", 0.2559, 0, 0.2526], ["Au", "2d", 0, 0.5, 0.5], ["Au", "4i", 0.3336, 0, 0.9991], ["Au", "4i", 0.4152, 0, 0.7471]], "relaxed_in": "r²SCAN", "starting_structure": "a calculated one from the Alexandria database"}, "ground_state": {"method": "r²SCAN", "program": "our DFT code", "energy_above_hull_meV_per_atom": 10, "magnetic_order": "ferromagnetic"}, "notes_on_the_results": {"notes": ["At Au2, a coarser mesh of k-points changes the gradient by 5%.", "By Löwdin's projections in our DFT code, Au1's d orbitals hold 9.71 electrons, and dxy + dx²−y² − (dxz + dyz)/2 − dz² is 0.00, with z along the axis of Vzz; Au2's d orbitals hold 9.73 electrons, and dxy + dx²−y² − (dxz + dyz)/2 − dz² is 0.00, with z along the axis of Vzz; Au3's d orbitals hold 9.73 electrons, and dxy + dx²−y² − (dxz + dyz)/2 − dz² is +0.01, with z along the axis of Vzz. These counts move charge from anions to cations, so they compare only between sites with like neighbours, and to about 0.03 electron. A positive imbalance makes Vzz more positive, but uneven p orbitals, which aren't counted, often outweigh it.", "The gradient at Pd1, Pd2 and Pd3 is what is left of large parts that cancel. In our repeats of gradients over 0.3 × 10²¹ V/m² that passed our other checks, our DFT code's and VASP's sizes differed by over a quarter at 3 of 36 sites of Pd.", "The gradient at Au1, Au2 and Au3 is less sure than the known error says. Those of linear gold(I) were 11 to 38% too small, and those of square-planar gold(III) up to 1.9 mm/s off, most of all where the measured one is near zero.", "At Mn, Pd1, Pd2 and Pd3, a coarser mesh of k-points may change the gradient by up to a quarter, or by 0.04 × 10²¹ V/m² where it is small."]}, "run_times": {"this_property": ["Our DFT code, r²SCAN single point with electric field gradients (12 atoms, 960 k-points, spin-polarised): 3.3 min on 16 vCPUs (Intel Xeon).", "Our DFT code, r²SCAN single point with electric field gradients on a coarser k-mesh as a check (12 atoms, 525 k-points, spin-polarised): 2.0 min on 16 vCPUs (Intel Xeon).", "Our DFT code, r²SCAN single point (12 atoms, 648 k-points, spin-polarised): 1.9 min on 16 vCPUs (AMD EPYC).", "Together these used 1.9 vCPU-hours."]}}